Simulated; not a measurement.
{"formula": "K3Sr(PO4)2", "space_group": "C2/m", "property": "refractive index and optical absorption", "method": {"name": "r²SCAN by independent particles, moved to HSE06's gap, without excitons, local fields, phonons or spin–orbit coupling", "program": "dft", "known_error": "We have no test on magnets, and in our tests on 54 other crystals with direct gaps over 1.2 eV, it missed the refractive index measured below the gap by 3% on average."}, "notes": ["In a magnet one shift for all transitions is crude, and those within an ion's own shell, which colour many such crystals, are missing. Local fields, which are strong in a molecule or a molecular ion, would lower the index most along its bonds, and can halve the birefringence.", "The onsets share the error of HSE06's gap. We have no test on such magnets, and in our tests on 44 magnetic insulators of 3d metals HSE06 missed the measured gap by 0.7 eV on average.", "The remaining notes are on the crystal's structure and ground state.", "Where the moments lie on non-metals, the gap in r²SCAN can be far narrower than a hybrid functional's.", "r²SCAN can choose the wrong magnetic order, or give one to a crystal that really has none."], "caution": "The crystal's structure or ground state is in some doubt; see the notes after the results.", "structure": {"cell": {"a": 10.132, "b": 5.82, "c": 7.472, "beta": 96.3}, "sites": [["K", "2a", 0, 0, 0], ["K", "4i", 0.3306, 0, 0.3064], ["Sr", "2c", 0, 0, 0.5], ["P", "4i", 0.345, 0, 0.7663], ["O", "4i", 0.1923, 0, 0.7358], ["O", "4i", 0.3807, 0, 0.9747], ["O", "8j", 0.0991, 0.2842, 0.3169]], "relaxed_in": "r²SCAN", "starting_structure": "a calculated one from the Alexandria database"}, "values": {"refractive_index_at_long_wavelengths": 1.8, "electronic_permittivity": 3.32, "refractive_index_at_589_nm": 1.38, "refractive_index_at_589_nm_by_polarisation": {"at 32° from a": 0.94, "along b": 1.58, "at 26° from c": 1.62}, "birefringence_at_long_wavelengths": 0.651, "birefringence_at_589_nm": 0.68, "abbe_number": null, "onset_of_direct_absorption_at_1_per_μm_eV": 1.93, "onset_above_band_gap_eV": 0.0, "onset_of_direct_absorption_at_10_per_μm_eV": 1.93, "direct_absorption_at_589_nm_per_μm": 34, "efficiency_of_an_ideal_solar_cell_0.5_μm_thick_by_direct_absorption_percent": 20.3}, "ground_state": {"method": "r²SCAN", "program": "dft", "energy_above_hull_meV_per_atom": 69, "magnetic_order": "antiferromagnetic", "kind_of_order_is_decided_in_this_method": false}, "notes_on_the_results": {"notes": ["Every transition is moved up by 0.79 eV, which makes the least direct gap 1.93 eV, as in HSE06. That is also its band gap.", "The transition across r²SCAN's least direct gap is weak: its Kane energy 2|p|²/m is 0.46 eV, as a mean over polarisations. That is summed over the 2 transitions within about 0.03 eV of the lowest. No transition at that point up to 3.0 eV higher has a mean Kane energy of 1 eV. But absorption is strong just above that gap, so the transition across the least direct gap doesn't describe the edge.", "Some polarisation reaches 1 per μm at 1.93 eV, but from 2.82 to 3.37 eV none does, and only at 3.56 eV do they all. The first polarisation lies at 34° from a and the last along b, 90° apart. In between, the strongest absorption falls back to 0.00 per μm, at 2.94 eV.", "Up to 9 eV, the mean ε₂, smoothed by 0.1 eV, has peaks of 8.8 at 2.0 eV, 1.0 at 3.8 eV and 0.19 at 6.5 eV.", "Light of 589 nm lies above the direct gap, so the index there is the real part of a complex one, which we haven't tested and which can change fast with the wavelength. The mean index doesn't rise from 656 nm to 486, where it is 2.93 and 1.06, so it has no Abbe number.", "The mean indices, the absorption, its onsets and the efficiency are from n and k averaged over the three principal polarisations, whose permittivities are the eigenvalues of the complex tensor. The electronic permittivity is the mean of those eigenvalues in the static limit, and so needn't be the mean index squared. At 589 nm the three polarisations have indices of 0.95, 1.58 and 1.62, and coefficients 4πk/λ of 97, 3.1 and 0.60 per μm. The onsets that are given for single polarisations are for linear ones, which needn't be these. Where the polarisations differ much, a real film or powder can be far from their mean, depending on its grains' size and orientation. For the first polarisation, ε₁ is negative, and a flat face would reflect 85% of the light, so the coefficient says how fast light dies away inside the crystal, and not how much of a beam is absorbed. Strong transitions at lower photon energies push at least one polarisation's ε₁ near or below zero there. Local fields and those transitions' lifetimes would move and weaken that resonance, so the values at this wavelength are only rough.", "Sunlight (AM1.5G) offers 16.2 mA/cm² above the band gap of 1.93 eV, of which a film 500 nm thick on a mirror, with no reflection at its front, absorbs 13.6. With only the radiative loss of a perfect absorber with that gap, a film's efficiency would be 20.3%.", "At photon energies where a polarisation has a negative ε₁ and an ε₂ under 0.05, it reflects light and hardly absorbs it, so its k counts as zero in the absorption, the onsets and the efficiency.", "The remaining notes are on the crystal's structure and ground state.", "The crystal's relaxation began in space group P-3m1 with 14 atoms in the primitive cell, and didn't keep that symmetry.", "The magnetic order is undecided, since the lowest states are too close to rank with confidence.", "The gap depends on the order: in r²SCAN and on the same k-points, another state, with a net moment of 1.0 μB per formula unit, has a gap that is 0.12 eV narrower."]}, "run_times": {"this_property": ["HSE06 single point with band energies (28 atoms, 24 k-points, bands at 5 k-points, spin-polarised): 74 s on 16 vCPUs (Intel Xeon).", "r²SCAN single point with independent-particle optics (28 atoms, 192 k-points, 196 bands, k·p interpolation between the k-points, spin-polarised): 3.4 min on 16 vCPUs (Intel Xeon).", "r²SCAN single point with independent-particle optics (28 atoms, 192 k-points, 1 k-point for the optics, 47 empty bands, spin-polarised): 1.9 min on 16 vCPUs (Intel Xeon).", "Together these used 1.7 vCPU-hours."]}}